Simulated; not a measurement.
{"material": "amorphous Sb₁₄Ga₈Se₇₈", "family": "chalcogenide glasses", "design": {"Ge": 0, "As": 0, "Sb": 14, "Si": 0, "Ga": 8, "chalcogens": {"Se": 100}}, "nominal_atomic_percent": {"Sb": 14, "Ga": 8, "Se": 78.0}, "method": "One small cell of this glass, which a learned potential quenched from the melt. r²SCAN-D3 in the DFT code relaxed the atoms without spin, in a cell whose volume the potential had set, and HSE06 was run on the result. A gap lies between a cell's highest filled and lowest empty levels at Γ. The gap without tail states leaves about four orbitals per hundred atoms out of each band. The formation energy is from the elements' crystals, with no correction. The quench is many orders of magnitude faster than any real melt's, and the glass has no hydrogen or pores, so a deposited film may be denser or lighter. This composition may crystallise or unmix when it is really melted. In tests r²SCAN-D3 lowered the potential's resting cells by 20 to 75 meV/atom, so the potential's structures are approximate. No glass with Sb and without Ge was compared with measurements. In such selenides this potential has given Sb four Se at 2.72 Å, where measured Ge–Ga–Sb–Se glasses have three at 2.58 Å, so this network may be its artefact.", "check_against_measurements": "None of these values has been checked against measurements.", "atoms_in_the_cell": {"Ga": 6, "Sb": 12, "Se": 63}, "shows_crystalline_order": false, "formation_energy_ev_per_atom": -0.105, "relaxation": {"converged": true, "steps": 23, "energy_change_ev": -3.543, "largest_force_left_ev_per_angstrom": 0.045}, "structure_from_the_learned_potential": {"cubic_cell_side_angstrom": 13.433, "positions_angstrom": {"Ga": [[1.092, 5.959, 11.875], [12.058, 0.486, 10.785], [0.762, 13.408, 7.944], [4.808, 5.853, 12.421], [1.316, 0.705, 4.429], [0.929, 2.402, 10.922]], "Sb": [[7.048, 1.041, 5.567], [12.445, 6.484, 1.941], [0.515, 10.852, 5.451], [1.836, 8.469, 1.015], [4.15, 8.986, 4.464], [3.034, 4.496, 8.227], [6.005, 12.948, 12.672], [9.921, 3.105, 11.665], [11.943, 1.212, 0.862], [6.685, 4.772, 8.904], [11.946, 10.402, 0.589], [8.689, 6.153, 13.092]], "Se": [[9.897, 6.205, 6.805], [9.126, 9.561, 0.772], [12.667, 7.182, 12.863], [0.738, 8.209, 9.209], [8.192, 9.095, 4.396], [11.822, 3.745, 13.287], [4.108, 9.465, 1.908], [9.136, 2.554, 6.748], [6.013, 7.22, 8.198], [12.419, 8.998, 2.748], [5.881, 6.047, 2.43], [5.617, 0.505, 9.215], [12.45, 3.357, 3.646], [9.706, 11.773, 6.551], [9.202, 0.94, 8.465], [5.252, 3.715, 7.037], [0.009, 5.86, 6.053], [1.754, 11.985, 3.504], [11.623, 4.599, 6.86], [9.662, 5.595, 10.738], [4.842, 4.134, 10.67], [1.701, 4.23, 5.893], [10.582, 8.585, 9.966], [2.161, 11.554, 7.298], [12.958, 0.664, 5.992], [2.273, 1.592, 9.066], [6.625, 7.359, 12.138], [0.374, 5.892, 9.556], [10.195, 10.768, 10.782], [4.72, 13.13, 5.208], [4.56, 4.666, 1.073], [3.696, 7.118, 8.04], [4.352, 10.93, 12.451], [1.052, 10.728, 13.247], [8.712, 12.661, 4.609], [10.533, 2.277, 2.902], [8.94, 7.092, 3.397], [6.364, 12.376, 1.752], [4.559, 6.365, 4.333], [6.717, 11.882, 8.933], [11.645, 12.323, 2.277], [4.181, 1.416, 13.046], [6.835, 2.34, 3.289], [8.317, 10.325, 12.184], [1.884, 3.844, 12.539], [2.969, 7.546, 12.134], [10.189, 0.328, 12.362], [0.531, 0.397, 12.315], [0.842, 2.184, 2.491], [3.37, 11.382, 10.366], [8.618, 5.39, 5.008], [7.895, 0.728, 1.987], [9.899, 9.471, 6.005], [12.451, 12.261, 9.201], [4.924, 10.365, 8.921], [12.22, 2.729, 9.809], [2.955, 0.538, 1.311], [7.594, 1.752, 9.967], [1.497, 5.982, 2.245], [3.331, 1.585, 5.414], [7.966, 3.679, 13.381], [1.677, 8.518, 5.038], [12.167, 8.914, 8.215]]}}, "structure_relaxed_by_dft": {"cubic_cell_side_angstrom": 13.433, "positions_angstrom": {"Ga": [[1.046, 5.991, 11.729], [12.113, 0.572, 10.807], [1.047, 0.205, 8.073], [4.726, 6.115, 12.654], [1.106, 0.727, 4.31], [1.085, 2.372, 11.12]], "Sb": [[7.088, 1.282, 5.244], [12.038, 6.039, 1.463], [0.618, 10.932, 5.748], [1.414, 8.304, 0.948], [4.0, 8.941, 4.556], [3.041, 4.542, 8.462], [5.505, 12.907, 12.624], [9.84, 3.653, 11.541], [11.862, 1.261, 0.807], [6.706, 4.621, 9.234], [12.031, 10.66, 0.82], [8.543, 6.334, 13.402]], "Se": [[10.103, 5.724, 7.492], [9.704, 9.452, 0.35], [12.737, 7.427, 12.736], [0.449, 8.318, 9.359], [8.669, 8.54, 3.726], [11.926, 3.908, 13.178], [3.723, 9.08, 2.023], [9.513, 2.162, 6.901], [6.199, 7.052, 8.446], [12.764, 9.006, 2.613], [5.92, 6.012, 2.732], [5.986, 13.3, 8.526], [12.206, 3.577, 3.521], [9.236, 11.385, 6.161], [9.495, 0.566, 8.542], [5.235, 3.444, 7.464], [13.371, 5.615, 6.054], [1.596, 11.96, 3.598], [11.69, 4.07, 6.992], [9.754, 6.253, 11.096], [4.764, 4.296, 10.968], [1.889, 4.46, 5.971], [10.097, 9.076, 8.863], [2.453, 11.802, 7.351], [13.294, 1.201, 6.222], [2.553, 1.596, 9.392], [6.51, 7.674, 12.602], [0.295, 5.93, 9.446], [10.212, 10.978, 10.336], [4.687, 0.053, 5.163], [4.243, 5.069, 1.358], [3.914, 7.042, 7.896], [3.722, 10.92, 12.591], [1.135, 10.799, 13.235], [8.394, 12.679, 4.288], [10.492, 2.096, 3.115], [9.426, 6.349, 3.919], [6.4, 12.206, 1.507], [4.841, 6.438, 4.749], [6.684, 11.175, 9.394], [11.417, 12.592, 2.349], [4.274, 1.647, 0.007], [6.81, 2.314, 2.817], [8.651, 10.566, 12.002], [1.887, 3.989, 12.645], [2.866, 7.588, 12.017], [10.192, 0.548, 12.284], [0.438, 0.442, 12.599], [0.603, 2.376, 2.522], [3.066, 11.22, 10.278], [8.487, 5.357, 5.83], [7.81, 0.671, 1.479], [10.347, 9.921, 4.756], [12.823, 12.372, 9.296], [4.721, 9.873, 9.368], [12.46, 2.821, 9.962], [3.076, 0.649, 1.718], [7.517, 1.031, 9.831], [1.098, 5.867, 2.11], [3.547, 1.64, 3.94], [7.783, 3.838, 13.181], [1.587, 8.526, 5.363], [12.212, 8.911, 7.869]]}}, "run_times": ["a learned potential's quench at 0.5 K/ps in LAMMPS, 4 melts to a run, 4 runs (400 atoms): 4,687 to 5,397 s each on 4 vCPUs (AMD EPYC, Intel Xeon).", "a learned potential's quench of 6 small cells in LAMMPS (81 atoms): 235 s on 4 vCPUs (AMD EPYC).", "r²SCAN-D3 relaxation, 6 runs (81 to 82 atoms): 291 to 817 s each on 16 vCPUs (Intel Xeon).", "r²SCAN-D3 single point, 6 runs (81 to 82 atoms): 10 to 23 s each on 16 vCPUs (Intel Xeon).", "HSE06 single point, 6 runs (81 to 82 atoms): 53 to 77 s each on 16 vCPUs (Intel Xeon)."]}